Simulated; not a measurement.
{"formula": "Ni2IrPdAl4", "space_group": "R-3m", "property": "relaxed structure and formation energy", "method": {"name": "r²SCAN", "program": "dft", "known_error": "On alloys and other crystals with few anions or none in our tests, it missed measured formation enthalpies by 0.05 eV per atom and volumes by 1.5% on average. Its competing phases and elements may have used any of our builds. Put on one zero, their energies agreed within 0.13 meV per atom in nine of ten, but about one magnetic run in fifty ended in another state."}, "notes": ["A learned potential took the relaxation's first steps, and DFT finished it. No distortion of lower symmetry was looked for, except any that an order of spins or orbitals brings, so the crystal may be unstable against one.", "The values with spin–orbit coupling rest on a further run, with no atom moved. All the others leave it out.", "The hull is built from a list of measured and predicted phases of these elements, in the same method. Most of those were relaxed by a learned potential and then loosely by DFT, which in a few left the potential's cell as it was.", "In our tests the cohesive energies of 22 transition metals missed by 0.4 eV per atom on average, and a compound carries its elements' errors in proportion.", "The states at the Fermi level are averaged over about 0.1 eV.", "A label such as Al1 counts that element's sites, in the structure's order.", "Our list of phases has no other structure of this formula, so none was compared."], "values": {"formation_energy_eV_per_atom": -0.792, "energy_above_hull_meV_per_atom": 37, "cohesive_energy_eV_per_atom": 5.15, "band_gap_eV": 0.0, "states_at_fermi_level_per_eV_per_atom": 0.32, "unenhanced_sommerfeld_coefficient_mJ_per_K2_per_mol_of_atoms": 0.77, "density_g_per_cm3": 8.43, "volume_Å3_per_atom": 12.91, "magnetic_order": "none", "formation_energy_with_spin_orbit_eV_per_atom": -0.785, "band_gap_with_spin_orbit_eV": 0.0, "states_at_fermi_level_with_spin_orbit_per_eV_per_atom": 0.33, "dimensions_of_bonding": 3, "is_polar": false, "nearest_neighbours_Å": {"Ni–Al": 2.5, "Ir–Al": 2.55, "Pd–Al": 2.56}, "neighbours": {"Ni": "8 Al at 2.50 to 2.63 Å, 3 Ir at 2.92 Å and 3 Pd at 2.99 Å", "Ir": "8 Al at 2.55 Å and 6 Ni at 2.92 Å", "Pd": "8 Al (6 at 2.56 and 2 at 2.57 Å) and 6 Ni at 2.99 Å", "Al1": "1 Ir at 2.55 Å, 3 Pd at 2.56 Å, 4 Ni (3 at 2.57 and 1 at 2.63 Å) and 6 Al (3 at 2.96 and 3 at 2.97 Å)", "Al2": "4 Ni (1 at 2.50 and 3 at 2.54 Å), 3 Ir at 2.55 Å, 1 Pd at 2.57 Å and 6 Al (3 at 2.94 and 3 at 2.96 Å)"}, "lowest_mixture_of_other_formulas": [{"formula": "NiAl", "space_group": "Pm-3m", "share_of_atoms": 0.5, "formation_energy_eV_per_atom": -0.676, "structure_is_from": "the Materials Project"}, {"formula": "IrAl", "space_group": "Pm-3m", "share_of_atoms": 0.25, "formation_energy_eV_per_atom": -1.037, "structure_is_from": "the Materials Project"}, {"formula": "PdAl", "space_group": "P2_13", "share_of_atoms": 0.25, "formation_energy_eV_per_atom": -0.926, "structure_is_from": "the Materials Project"}], "energy_above_that_mixture_meV_per_atom": 37}, "structure": {"cell": {"a": 4.176, "c": 20.508}, "sites": [["Ni", "6c", 0, 0, 0.2528], ["Ir", "3a", 0, 0, 0], ["Pd", "3b", 0, 0, 0.5], ["Al", "6c", 0, 0, 0.1245], ["Al", "6c", 0, 0, 0.3745]], "relaxed_in": "r²SCAN", "before_relaxation": {"source": "a calculated one from the Alexandria database", "space_group": "R-3m", "cell": {"a": 4.21, "c": 20.74}, "sites": [["Ni", "6c", 0, 0, 0.2526], ["Ir", "3a", 0, 0, 0], ["Pd", "3b", 0, 0, 0.5], ["Al", "6c", 0, 0, 0.1245], ["Al", "6c", 0, 0, 0.3746]]}}, "notes_on_the_results": {"notes": ["The formation energy is relative to ferromagnetic fcc Ni, fcc Ir, fcc Pd (ferromagnetic in r²SCAN, unlike the real metal; the moments lower that metal by about 10 meV per Pd atom) and fcc Al.", "No lower state came from starting with parallel or opposed spins."]}, "run_times": {"relaxation_and_ground_state": ["The learned potential PET-OMat, first guess at the structure, which DFT may not use (8 atoms): 8 s on 4 vCPUs (AMD EPYC).", "r²SCAN single point, 10 runs: from 7 s (8 atoms, 392 k-points, light settings) to 22 s (16 atoms, 169 k-points, spin-polarised, light settings) on 4 vCPUs (AMD EPYC), summing to 2.1 min.", "r²SCAN single point, 2 runs (16 atoms, 196 k-points, spin-polarised, light settings): 14 to 15 s each on 16 vCPUs (AMD EPYC).", "r²SCAN relaxation (8 atoms, 392 k-points, 5 steps): 19 s on 4 vCPUs (AMD EPYC).", "r²SCAN single point with band energies (8 atoms, 500 k-points, bands at 213 k-points): 17 s on 4 vCPUs (AMD EPYC).", "r²SCAN single point with density of states (8 atoms, 196 k-points, 1,568-point k-mesh for the density of states): 10 s on 4 vCPUs (AMD EPYC).", "r²SCAN+SOC single point with density of states (8 atoms, 196 k-points, 1,568-point k-mesh for the density of states): 16 s on 16 vCPUs (AMD EPYC).", "Together these used 24 vCPU-minutes."]}}